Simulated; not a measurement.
{"property": "core-level binding energies and their shifts (XPS)", "surface": "bare Co(0001)", "species": "N2 (nitrogen), adsorbed whole. 1 of its N is bonded to 1 Co of the surface.", "structure_from": "r²SCAN+rVV10 in our DFT code relaxed it, after a search with a learned potential. It's the lowest structure found in which the adsorbate stays whole, and its reactions, which may lead lower, weren't searched for. In that functional it lies at -0.59 eV from the clean slab and the free adsorbate.", "series": ["Core levels after adsorption of light diatomic gases on bare Co(0001), changing the molecule", "Core levels after adsorption of N2 on the close-packed faces of bare metals, changing the metal", "Core levels after adsorption of N2 on the metals, nitrides and oxides that meet in selective deposition, changing the surface"], "slab": "The slab was cut from the bulk crystal, with 4 atomic layers. The lowest 2 are held at the bulk's places. Here its cell has 64 Co and 2 N in all, on 0.84 nm², which makes 1.19 of the added species per nm².", "definition": "A binding energy is the energy that takes one electron out of that atom's core shell, with the other electrons relaxed and the nuclei held, as in the main line of an X-ray photoelectron spectrum (XPS). It counts from the Fermi level. For a shift from a gas, the clean face's work function is added. A shift is this line less the other, so that a positive one is a higher binding energy. Its initial-state part is the change in the depth of the shell's Kohn–Sham level without a hole, and its final-state part is the rest, which is negative where the hole is better screened. Satellites, multiplets and vibrations are left out.", "method": "Plane-wave PAW DFT in VASP 6.6.1, in r²SCAN, RPBE and PBEsol, all on that one structure, with a cutoff of 450 eV, real-space projectors, Gaussian smearing of 0.15 eV, a shifted 3×3 mesh, and the Coulomb kernel cut off across the vacuum. The PAW files are Co and N_GW. Each energy is the difference of two self-consistent total energies, with and without the hole (ΔSCF). The hole is spherical and has no spin, and the rest of the core is frozen. The runs are spin-polarised, with a free moment. The electron goes to the Fermi level. Our own classical correction, for a charge and its mirror image with the calculated dipole, takes out the repulsion of the hole's periodic images. Charges are Bader's, from critic2, and count the hole's own. They're only a rough guide to a shift, since a hole makes its atom's basin swell, and the border between two atoms of one element moves easily. So a species' gain of Bader electrons overstates what the hole draws from the slab, most of all where its atom is bonded to the surface. A bond here is a distance within about 0.4 Å of the sum of two covalent radii.", "scale": "The calculation gives only differences, so each functional is made to match one measured line of each element, which no shift depends on: N 1s at 405.52 eV in NH3 gas (as given by Jana and Herbert, 2023); Co 2p3/2 at 778.06 eV from the Fermi level in CoTe₂ (as given by Shelke et al., 2025).", "known_errors": "Our lab check was on faces of metals, clean and with atoms or small molecules. r²SCAN missed 19 measured shifts of the substrate's own top atoms by 0.07 eV on average, or 20% of their mean size (RPBE by 0.06 eV and PBEsol by 0.06 eV), and by 0.1 at most, and had the right sign in 15 of the 15 of 0.2 eV or more. It missed 34 binding energies by 0.20 eV on average, or 0.05% (RPBE by 0.26 eV and PBEsol by 0.27 eV), and by 0.7 at most. In a change of those from one species or surface to another it missed by 0.29 eV, or 23% of the changes' mean size. That met our own marks. The scale of Co is set in a metallic crystal, and carries over to other materials less well. On such scales r²SCAN's binding energies of gases were off from measurements by -0.1 to +0.1 eV for Sn, -1.2 to -0.3 eV for Ti, -1.1 to -0.3 eV for Cr, +0.3 to +0.4 eV for Fe and +0.2 to +0.9 eV for Co (at most 0.3%), and no other element was tested. A distance between such a line and another element's has that error too, and shifts between like compounds should be surer. On the molecules by which we chose the PAW files, r²SCAN's shifts differed on average from those of all-electron PySCF, whose whole core relaxes, by 0.04 eV for N (1%; 8 molecules; 0.02 eV in the final-state part alone) and 0.04 eV for Co (5%; 2 molecules; 0.17 eV in the final-state part alone). In tests on Al, Cu or Ru, a line moved by 0.02 eV on average and 0.07 at most with the holes twice as far apart, at the same coverage (6 holes, in PBEsol); by 0.01 eV on average and 0.02 at most with a finer k-mesh (6 holes, in PBEsol); by 0.04 eV on average and 0.14 at most with a cutoff of 600 eV and exact projectors (6 holes, in r²SCAN). At the top of a tall species the holes' distance moved one by 0.11 eV. No thicker slab of a metal was tested. No shift of a surface species from a free molecule was checked against measurements, and such a one also has the error of the face's vacuum level. The lines are for this coverage, and include the field of the species in the other cells. In three PBEsol tests outside metals, a quarter of the coverage moved a line by 0.14 to 0.37 eV, or 14 to 27% of the species' change to the vacuum level. A line also depends on its structure: bonds 0.02 Å shorter moved one molecule's Hf 4f by 0.22 eV.", "substrate": {"about": "Its own lines are of a hole in a supercell of 36 atoms of the bulk crystal, at the slab's calculated lattice. The scales' crystals have lattices of their own, so even a pure metal's line can differ a little from the one that sets its scale.", "binding_energy_eV": {"Co 2p3/2": {"r²SCAN": 778.42, "RPBE": 778.29, "PBEsol": 778.35}}, "clean_face's_work_function_eV": {"r²SCAN": 5.01, "RPBE": 4.78, "PBEsol": 5.1}, "work_function_with_the_species_in_r²SCAN_eV": 5.04}, "lines": [{"line": "N 1s", "atom": "N1", "which_is": "N in N2, bonded to N, and to Co of the surface", "atoms_like_it_with_itself": 1, "bond_lengths_ang": {"N": [1.11], "surface Co": [1.84]}, "height_over_the_clean_face's_outermost_heavy_atom_ang": 2.0, "binding_energy_eV": {"r²SCAN": 400.11, "RPBE": 400.05, "PBEsol": 400.24}, "shifts": [{"from": "free N2's N bonded to N", "eV": {"r²SCAN": -4.75, "RPBE": -4.84, "PBEsol": -4.54}, "initial-state_part_in_r²SCAN_eV": 0.88, "final-state_part_in_r²SCAN_eV": -5.63}], "in_r²SCAN": {"bader_charge_without_and_with_the_hole_e": [-0.55, -0.88], "species'_gain_of_bader_electrons_with_the_hole": 0.96, "correction_for_the_hole's_images_already_included_eV": 0.0}}, {"line": "N 1s", "atom": "N2", "which_is": "N in N2, bonded to N", "atoms_like_it_with_itself": 1, "bond_lengths_ang": {"N": [1.11]}, "height_over_the_clean_face's_outermost_heavy_atom_ang": 3.2, "binding_energy_eV": {"r²SCAN": 398.82, "RPBE": 398.7, "PBEsol": 398.81}, "shifts": [{"from": "free N2's N bonded to N", "eV": {"r²SCAN": -6.05, "RPBE": -6.19, "PBEsol": -5.97}, "initial-state_part_in_r²SCAN_eV": 0.01, "final-state_part_in_r²SCAN_eV": -6.06}], "in_r²SCAN": {"bader_charge_without_and_with_the_hole_e": [0.31, -0.63], "species'_gain_of_bader_electrons_with_the_hole": 1.0, "moment_without_and_with_the_hole_muB": [-0.09, -0.21], "correction_for_the_hole's_images_already_included_eV": 0.0}}, {"line": "Co 2p3/2", "atom": "Co3", "which_is": "surface Co bonded to 9 Co, and to N of the species", "atoms_like_it_with_itself": 1, "bond_lengths_ang": {"Co": "2.49 to 2.54", "species N": [1.84]}, "height_over_the_clean_face's_outermost_heavy_atom_ang": 0.2, "doubt": "The atom has a moment, so its measured line is split by the hole's spin, and this is only about the mean of those parts.", "binding_energy_eV": {"r²SCAN": 778.45, "RPBE": 778.33, "PBEsol": 778.37}, "shifts": [{"from": "the substrate's own line", "eV": {"r²SCAN": 0.03, "RPBE": 0.03, "PBEsol": 0.02}, "initial-state_part_in_r²SCAN_eV": -0.22, "final-state_part_in_r²SCAN_eV": 0.25}], "in_r²SCAN": {"bader_charge_without_and_with_the_hole_e": [0.11, 0.03], "moment_without_and_with_the_hole_muB": [1.49, 0.4], "correction_for_the_hole's_images_already_included_eV": 0.0}}], "agreement_of_the_functionals": {"shifts_whose_sign_they_agree_on": 2, "shifts_whose_sign_they_disagree_on": 0, "other_shifts_within_0.1_eV_of_zero_in_one_or_more": 1, "their_mean_span": "0.18 eV, or 5% of the shifts' mean size"}, "clean_face's_top_atoms'_binding_energies_in_r²SCAN_eV": ["Co bonded to 9 Co, 0.0 Å deep: 778.28", "Co bonded to 12 Co, 1.9 Å deep: 778.47"], "structure": {"about": "In Å, with z along the outward normal. The atoms with lines are numbered, and the rest of the species and the slab's nearest atoms follow.", "cell_ang": [[9.853, 0.0, 0.0], [-4.927, 8.533, 0.0], [0.0, 0.0, 20.0]], "atoms": ["N1 0.00 0.00 0.00", "N2 0.00 0.00 1.11", "Co3 0.00 0.00 -1.84", "Co -1.24 -2.15 -2.06", "Co -2.48 -0.01 -2.07", "Co 1.24 -2.15 -2.06", "Co -1.24 2.15 -2.07", "Co 2.48 0.00 -2.06", "Co 1.24 2.15 -2.06", "Co -0.01 -1.40 -3.95", "Co 1.21 0.70 -3.95", "Co -1.22 0.70 -3.95", "Co 2.46 -1.42 -3.98", "Co -2.48 -1.42 -3.99", "Co -0.01 2.85 -3.99"]}, "run_times": ["the ground state of a slab in VASP, in PBEsol and then RPBE and then r²SCAN (66 atoms): 5,193 s on 16 vCPUs (AMD EPYC).", "a core hole of a slab in VASP, in PBEsol and then RPBE and then r²SCAN, 3 runs (66 atoms): 5,836 to 7,850 s each on 16 vCPUs (AMD EPYC)."]}